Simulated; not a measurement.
{"material": "amorphous SiO₂/largely crystalline HfO₂ with an oxide layer of 75% Eu and 25% La", "family": "dipole layers between amorphous silica and largely crystalline hafnia", "design": {"dopant": "Eu", "codopant": "La", "share": 25}, "added_cations_1e14_per_cm2": {"Eu": 5.44, "La": 1.81}, "method": "Learned potentials made this structure. NEP89 quenched the two films, and PET-MAD relaxed them, and then, with every mass set to 25 u, melted the middle of the stack at 5000 K, held it at 3200 K for 4.5 ps, cooled it to 1400 K in 9 ps and then to 100 K, and relaxed it. r²SCAN in VASP at 420 eV (PAW, Γ point, dipole correction) then relaxed it for up to 12 steps, towards 0.12 eV/Å. Atoms tagged 0 stayed where the potentials put them, and those tagged 2 moved as one body. A threshold shift is the vacuum step of a blank, which is the same stack with a layer of HfO₂, less this stack's. The learned potential is poor for open 4f shells, so it melted Y in place of Eu, and only the DFT relaxation tells the two apart. There Eu is trivalent, with its 4f electrons held in the core, so their levels are left out of the gap. Our DFT code has no PAW file of Eu, Gd or Yb with 4f in the core, so VASP calculated these cells. The undoped ones are our DFT code's.", "check_against_measurements": "This method missed its check: for six elements, differences between mean shifts were 0.32 V off, where 0.25 was allowed and predicting no change gives 0.44. That supports a large change's direction, and not its size. The other quantities are unchecked. No measured shift was compared for Eu.", "limits": "There is no silicon channel, gate metal or fixed charge, and the layer was put at the interface by hand. The potentials have no explicit long-range electrostatics. PET-MAD's energies favour large dipoles more than r²SCAN's do, so it probably exaggerates differences between layers. The slab's free faces can set its gap. The melt's height is fixed by an assumed volume for each oxide, which the added thickness mostly repeats.", "note": "This is one small glass. Its step scatters from glass to glass by 0.6 to 1.2 V, depending on the layer, so only the mean of many is a prediction. A state's shares are of its weight inside VASP's PAW spheres, and another division would give other shares.", "zero_of_the_shifts": "The blank only adds HfO₂ to HfO₂, which should shift nothing, yet its vacuum step lies 0.26 ± 0.05 V from that of the stack with no layer, for an unknown cause. So the zero of these shifts is unsure by about that much, and those from the blank were mostly more negative than the measured ones.", "threshold_shift_of_all_cells_V": {"mean": -0.453, "standard_error": 0.068, "cells": 128, "mean_from_the_stack_with_no_layer": -0.188}, "r2SCAN": {"vacuum_step_hafnia_less_silica_eV": -0.235, "slab_gap_eV": 4.233, "highest_filled_state_shares": {"O": 0.94, "Si": 0.0, "Hf": 0.06, "Eu": 0.0, "La": 0.0}, "lowest_empty_state_shares": {"O": 0.31, "Si": 0.14, "Hf": 0.1, "Eu": 0.17, "La": 0.28}, "threshold_shift_V": -0.791, "largest_force_left_eV_per_angstrom": 0.206, "dopants": {"Eu": {"effective_coordination_number": 5.67, "oxygen_bond_angstrom": 2.323, "share_of_its_oxygens_on_Si": 0.46, "share_of_its_oxygens_on_Hf": 0.68}, "La": {"effective_coordination_number": 5.25, "oxygen_bond_angstrom": 2.359, "share_of_its_oxygens_on_Si": 0.92, "share_of_its_oxygens_on_Hf": 0.17}}, "Si_O_Si_bridges": 40, "oxygens_on_one_Si": 17, "O_O_bonds": 0}, "structure_from_the_learned_potentials": {"cell_angstrom": [10.5, 10.5, 29.0], "elements": "O Si O Si O O O O O O Si O Si O O O O Si O Si O O O Si O O Si O O O O Si Si Si O O Si O Si O O O O O O O Si Si Si O Si O Si Si O Si O O O O Si O Si Si O O O O O O Si O O Hf O O O O O O O Hf O O Hf O O Hf Hf Hf Hf O O O O O Hf O O O O O Hf O Hf Hf Hf O Hf O Hf Hf O O O Hf O Hf Hf O O O O Hf O O O O O O Hf O O Hf O O Hf O O Hf Hf O O O O Eu O O Eu La O Eu O O O Eu Eu O O La O O Eu O", "tags": "10001100010110110101101110011001111100011100111000100111100001000000010011211212221112221112221121211221212112211211211221221222211222112112221111111111111111111111", "positions_angstrom": [[1.072, 3.954, 9.396], [8.499, 0.38, 6.408], [6.005, 5.307, 8.0], [9.253, 5.872, 6.943], [8.51, 2.58, 11.286], [6.601, 3.542, 10.152], [2.183, 1.842, 8.188], [8.112, 10.235, 7.851], [0.698, 2.908, 6.268], [6.494, 9.139, 9.698], [9.8, 2.844, 7.115], [8.595, 5.267, 10.371], [1.013, 2.302, 9.271], [5.594, 0.103, 7.381], [3.768, 3.128, 11.942], [0.371, 6.369, 10.199], [1.512, 9.627, 7.857], [7.551, 8.813, 11.012], [10.091, 1.973, 8.452], [9.318, 6.626, 9.796], [4.289, 4.287, 9.591], [7.318, 10.379, 5.396], [6.782, 1.124, 9.59], [3.934, 4.526, 11.166], [8.802, 7.974, 10.47], [7.854, 5.862, 6.11], [1.434, 7.113, 6.093], [7.938, 10.121, 11.858], [2.727, 8.405, 9.85], [1.994, 0.681, 5.828], [9.397, 4.352, 7.481], [1.944, 9.317, 11.061], [9.146, 8.388, 14.937], [0.998, 4.946, 10.657], [4.816, 9.85, 13.307], [6.738, 7.783, 11.966], [5.011, 2.874, 6.193], [5.503, 6.865, 5.892], [4.252, 7.87, 5.9], [8.323, 9.776, 15.044], [5.182, 4.898, 15.062], [1.023, 1.769, 10.752], [9.069, 6.907, 8.206], [4.816, 9.271, 5.184], [0.45, 9.59, 10.786], [2.448, 5.25, 11.28], [8.82, 4.213, 11.616], [2.5, 8.381, 8.249], [2.096, 2.129, 6.584], [8.59, 2.023, 6.385], [4.329, 8.833, 14.7], [5.71, 4.23, 5.612], [5.738, 3.947, 8.876], [1.629, 8.244, 13.978], [7.982, 4.608, 12.894], [6.947, 2.104, 10.859], [2.083, 8.273, 12.377], [1.685, 7.072, 7.713], [0.053, 6.23, 5.975], [9.991, 10.393, 6.102], [1.025, 9.971, 6.327], [4.946, 5.614, 11.814], [6.66, 10.376, 8.563], [6.28, 5.552, 6.399], [3.852, 8.416, 7.367], [5.303, 1.534, 5.311], [3.381, 3.003, 6.159], [5.571, 2.79, 7.737], [1.128, 8.597, 5.499], [10.497, 4.302, 11.878], [5.718, 0.02, 5.758], [2.946, 6.941, 5.408], [1.252, 0.072, 20.074], [5.663, 3.181, 16.067], [6.525, 9.235, 21.996], [4.083, 7.772, 16.166], [9.578, 0.178, 17.801], [6.522, 3.988, 21.997], [4.207, 7.959, 19.073], [8.275, 3.662, 23.808], [8.274, 8.914, 23.809], [4.772, 5.103, 22.291], [2.687, 9.319, 14.697], [9.117, 8.157, 19.382], [10.072, 1.046, 19.574], [10.023, 9.236, 21.992], [1.281, 1.22, 23.755], [8.273, 10.351, 22.282], [3.416, 5.882, 15.613], [2.864, 9.538, 19.418], [6.628, 4.641, 19.333], [10.026, 1.262, 21.801], [4.775, 1.22, 23.755], [3.021, 3.99, 21.998], [4.168, 2.41, 17.079], [6.822, 4.61, 17.328], [4.775, 10.35, 22.283], [4.637, 10.447, 20.128], [1.272, 3.66, 23.816], [2.324, 1.53, 13.914], [4.631, 7.422, 13.871], [6.524, 6.513, 21.806], [3.023, 7.766, 23.387], [8.348, 5.285, 20.087], [3.023, 2.513, 23.382], [3.07, 1.13, 16.016], [10.024, 2.516, 23.383], [2.276, 4.28, 15.491], [3.073, 6.265, 19.542], [1.269, 8.913, 23.81], [1.274, 5.101, 22.29], [10.256, 6.594, 19.704], [3.09, 10.422, 11.38], [3.026, 1.266, 21.795], [8.257, 0.27, 20.156], [8.416, 9.021, 17.846], [4.769, 3.66, 23.811], [5.267, 8.695, 17.493], [3.89, 1.32, 12.721], [10.027, 3.985, 21.996], [8.266, 1.223, 23.753], [1.37, 5.217, 20.075], [1.28, 6.473, 23.759], [1.272, 10.352, 22.282], [10.202, 5.731, 17.946], [3.028, 6.516, 21.803], [3.022, 9.241, 22.001], [10.023, 6.512, 21.806], [8.275, 6.472, 23.761], [9.964, 4.022, 15.873], [6.385, 0.858, 19.701], [6.522, 1.263, 21.797], [4.775, 8.91, 23.809], [6.524, 7.764, 23.387], [4.786, 1.811, 14.62], [6.506, 2.705, 19.214], [10.024, 7.768, 23.385], [2.97, 5.61, 17.631], [8.289, 7.051, 14.515], [6.522, 2.515, 23.381], [8.276, 5.102, 22.288], [4.774, 6.47, 23.765], [1.625, 7.804, 19.524], [10.221, 2.67, 18.57], [1.337, 1.918, 16.405], [1.124, 4.067, 17.488], [5.284, 9.792, 15.675], [0.051, 8.693, 14.07], [8.662, 5.757, 16.469], [10.039, 0.675, 12.127], [3.231, 10.184, 17.595], [6.665, 0.472, 14.167], [9.543, 7.981, 16.475], [6.084, 1.645, 12.14], [1.897, 6.793, 14.584], [6.486, 6.046, 13.429], [0.914, 3.317, 14.154], [7.253, 2.052, 15.718], [6.921, 7.62, 17.378], [4.532, 8.043, 11.559], [4.81, 5.206, 20.042], [9.904, 1.789, 14.131], [9.437, 1.817, 16.254], [6.629, 10.152, 18.093]]}, "structure_after_r2SCAN": {"cell_angstrom": [10.5, 10.5, 29.0], "elements": "O Si O Si O O O O O O Si O Si O O O O Si O Si O O O Si O O Si O O O O Si Si Si O O Si O Si O O O O O O O Si Si Si O Si O Si Si O Si O O O O Si O Si Si O O O O O O Si O O Hf O O O O O O O Hf O O Hf O O Hf Hf Hf Hf O O O O O Hf O O O O O Hf O Hf Hf Hf O Hf O Hf Hf O O O Hf O Hf Hf O O O O Hf O O O O O O Hf O O Hf O O Hf O O Hf Hf O O O O Eu O O Eu La O Eu O O O Eu Eu O O La O O Eu O", "tags": "10001100010110110101101110011001111100011100111000100111100001000000010011211212221112221112221121211221212112211211211221221222211222112112221111111111111111111111", "positions_angstrom": [[1.147, 3.999, 9.298], [8.499, 0.38, 6.408], [6.005, 5.307, 8.0], [9.253, 5.872, 6.943], [8.674, 2.618, 11.161], [6.789, 3.617, 10.014], [2.183, 1.842, 8.188], [8.112, 10.235, 7.851], [0.698, 2.908, 6.268], [6.517, 9.133, 9.665], [9.8, 2.844, 7.115], [8.687, 5.398, 10.49], [1.029, 2.337, 9.261], [5.594, 0.103, 7.381], [3.623, 3.205, 12.104], [0.472, 6.448, 10.096], [1.512, 9.627, 7.857], [7.629, 8.862, 10.933], [10.091, 1.973, 8.452], [9.4, 6.709, 9.794], [4.319, 4.112, 9.654], [7.318, 10.379, 5.396], [6.831, 1.145, 9.55], [3.99, 4.492, 11.206], [8.949, 8.125, 10.392], [7.854, 5.862, 6.11], [1.434, 7.113, 6.093], [7.944, 10.192, 11.768], [2.884, 8.427, 9.796], [1.994, 0.681, 5.828], [9.397, 4.352, 7.481], [2.211, 9.43, 10.979], [9.55, 8.462, 14.678], [1.13, 5.035, 10.53], [5.031, 9.827, 13.101], [6.889, 7.758, 11.832], [5.011, 2.874, 6.193], [5.503, 6.865, 5.892], [4.252, 7.87, 5.9], [8.771, 9.87, 14.758], [5.59, 4.928, 14.903], [1.068, 1.86, 10.76], [9.069, 6.907, 8.206], [4.816, 9.271, 5.184], [0.706, 9.629, 10.688], [2.587, 5.375, 11.141], [9.036, 4.212, 11.603], [2.5, 8.381, 8.249], [2.096, 2.129, 6.584], [8.59, 2.023, 6.385], [4.672, 8.816, 14.522], [5.71, 4.23, 5.612], [5.738, 3.947, 8.876], [1.986, 8.279, 13.863], [8.284, 4.471, 12.966], [7.107, 2.192, 10.741], [2.439, 8.391, 12.269], [1.685, 7.072, 7.713], [0.053, 6.23, 5.975], [9.991, 10.393, 6.102], [1.025, 9.971, 6.327], [5.117, 5.506, 11.759], [6.66, 10.376, 8.563], [6.28, 5.552, 6.399], [3.852, 8.416, 7.367], [5.303, 1.534, 5.311], [3.381, 3.003, 6.159], [5.571, 2.79, 7.737], [1.128, 8.597, 5.499], [10.696, 4.376, 11.756], [5.718, 0.02, 5.758], [2.946, 6.941, 5.408], [1.857, 0.069, 19.703], [6.076, 3.226, 15.914], [7.138, 9.238, 21.583], [4.568, 7.761, 15.976], [10.162, 0.128, 17.462], [7.136, 3.991, 21.584], [4.794, 7.947, 18.802], [8.889, 3.665, 23.395], [8.888, 8.916, 23.396], [5.386, 5.105, 21.878], [3.041, 9.282, 14.646], [9.673, 8.122, 19.087], [10.651, 1.006, 19.206], [10.637, 9.239, 21.58], [1.895, 1.223, 23.343], [8.887, 10.354, 21.87], [3.821, 5.918, 15.326], [3.461, 9.516, 19.139], [7.218, 4.643, 19.025], [10.64, 1.264, 21.389], [5.389, 1.223, 23.342], [3.635, 3.992, 21.585], [4.611, 2.467, 16.96], [7.344, 4.637, 17.039], [5.389, 10.353, 21.871], [5.264, 10.437, 19.754], [1.886, 3.663, 23.403], [2.712, 1.365, 13.856], [4.838, 7.372, 13.684], [7.138, 6.515, 21.393], [3.637, 7.769, 22.974], [8.953, 5.253, 19.714], [3.637, 2.516, 22.97], [3.544, 1.152, 15.887], [10.638, 2.518, 22.971], [2.842, 4.228, 15.181], [3.682, 6.263, 19.198], [1.883, 8.916, 23.397], [1.887, 5.103, 21.877], [10.904, 6.634, 19.326], [3.329, 10.572, 11.169], [3.64, 1.269, 21.383], [8.836, 0.233, 19.752], [8.956, 9.036, 17.602], [5.383, 3.663, 23.398], [5.832, 8.68, 17.223], [4.175, 1.284, 12.603], [10.641, 3.988, 21.584], [8.88, 1.226, 23.34], [1.976, 5.206, 19.703], [1.894, 6.475, 23.347], [1.886, 10.355, 21.87], [10.824, 5.783, 17.582], [3.642, 6.519, 21.39], [3.636, 9.243, 21.588], [10.637, 6.515, 21.393], [8.889, 6.475, 23.348], [10.542, 4.013, 15.557], [6.97, 0.877, 19.32], [7.136, 1.265, 21.384], [5.389, 8.912, 23.396], [7.138, 7.767, 22.975], [5.127, 1.828, 14.509], [7.054, 2.712, 18.828], [10.638, 7.771, 22.972], [3.518, 5.629, 17.312], [8.706, 7.146, 14.208], [7.136, 2.518, 22.968], [8.889, 5.105, 21.875], [5.388, 6.472, 23.352], [2.206, 7.795, 19.177], [10.622, 2.674, 18.305], [1.828, 1.885, 16.307], [1.717, 4.011, 17.261], [5.774, 9.715, 15.391], [0.433, 8.788, 13.814], [9.221, 5.73, 16.139], [10.15, 0.563, 12.05], [3.838, 10.176, 17.343], [6.991, 0.523, 13.976], [10.013, 8.034, 16.181], [6.197, 1.831, 12.016], [2.192, 6.792, 14.405], [6.836, 6.046, 13.332], [1.47, 3.332, 13.75], [7.645, 2.115, 15.493], [7.47, 7.625, 17.113], [4.678, 7.841, 11.385], [5.391, 5.203, 19.683], [10.373, 1.817, 13.847], [9.879, 1.854, 15.982], [7.184, 10.174, 17.72]]}, "run_times": ["melt and quench of 2 cells with the learned potential PET-MAD, 64 runs (164 atoms): 1,841 to 7,386 s each on 4 vCPUs (AMD EPYC, Intel Xeon).", "r²SCAN relaxation in VASP, 128 runs (164 atoms): 1,684 to 7,032 s each on 16 vCPUs (AMD EPYC, Intel Xeon).", "HSE06 single point in VASP, 4 runs (164 atoms): 1,469 to 5,395 s each on 16 vCPUs (AMD EPYC, Intel Xeon)."]}